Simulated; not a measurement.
{"formula": "ZnNiPuO6", "space_group": "C2/c", "property": "magnetic ground state among collinear orders", "method": {"name": "r²SCAN+U (U = 2.4 eV on Ni and 1 eV on Pu)", "program": "dft", "known_error": "On oxides and halides with a U in our tests, it told rightly whether a magnet has a net moment or is an antiferromagnet in 158 of 184, missed measured ordered moments by 0.3 μB on average, and gave an order to 10 of 11 that really have none."}, "notes": ["The moments are spins alone, and a site's is that within a sphere whose radius is about 0.4 of its atom's shortest bond.", "A label such as O3 counts that element's sites, in the structure's order.", "The values with spin–orbit coupling rest on a further run, with no atom moved and the spins started along c. All the others leave it out. A small change in an actinide's spin doesn't show that the coupling matters little.", "The moments on plutonium are the spins alone, without the orbital moment, which opposes the spin and is usually as large or larger. The real moments on plutonium, and their order, may be quite different, or they may vanish.", "In our tests on oxides, the gap in r²SCAN with a U missed measured ones by 0.5 eV on average, and was about as often too wide as too narrow."], "caution": "Some of these results are doubtful; see the notes after them.", "values": {"magnetic_order": "antiferromagnetic", "kind_of_order_is_decided_in_this_method": true, "net_moment_μB_per_formula_unit": 0.0, "site_moments_μB": {"Ni": [0.99, -0.99], "Pu": [1.2, -1.2], "O3": [0.14, -0.14], "O2": [0.04, -0.04]}, "with_spin_orbit": {"sizes_of_spin_moments_μB": {"Ni": 1.0, "Pu": 1.08}}, "without_it_on_the_same_k_points": {"sizes_of_spin_moments_μB": {"Ni": 0.99, "Pu": 1.2}}, "list_of_orders_from_another_structure_or_filling": [{"order": "spins opposed in none of the Ni–Pu pairs at 2.90 Å, all at 2.95 Å and all at 4.53 Å", "energy_meV_per_magnetic_atom": -4.1}, {"order": "the ground state's order (spins opposed in all of the Ni–Pu pairs at 2.90 Å, all at 2.95 Å and none at 4.53 Å)", "energy_meV_per_magnetic_atom": -4.0}, {"order": "Ni opposed to Pu (spins opposed in all of the Ni–Pu pairs at 2.90 Å, all at 2.95 Å and all at 4.53 Å)", "energy_meV_per_magnetic_atom": -3.4}, {"order": "parallel spins", "energy_meV_per_magnetic_atom": 0}]}, "structure": {"cell": {"a": 5.245, "b": 8.515, "c": 9.056, "beta": 90.85}, "sites": [["Zn", "4a", 0, 0, 0], ["Ni", "4e", 0, 0.3221, 0.25], ["Pu", "4e", 0, 0.6626, 0.25], ["O", "8f", 0.1434, 0.4874, 0.3684], ["O", "8f", 0.1579, 0.167, 0.3656], ["O", "8f", 0.1593, 0.176, 0.8716]], "relaxed_in": "r²SCAN+U (U = 2.4 eV on Ni and 1 eV on Pu)", "starting_structure": "a calculated one from the Alexandria database"}, "ground_state": {"method": "r²SCAN+U", "program": "dft", "energy_above_hull_meV_per_atom": 217}, "notes_on_the_results": {"notes": ["By their coarse meshes of k-points, the list's energies can be several meV off.", "The runs in the list of orders had another structure, spin state or filling of the orbitals than the ground state, so their energies don't measure the coupling of its spins.", "The crystal's relaxation began in space group P-31c with 18 atoms in the primitive cell, and didn't keep that symmetry.", "Spins are opposed in all of the Ni–Pu pairs at 2.90 Å and in all at 2.95 Å. The spins form alternating (110) layers, 1.5 to 2.9 Å apart.", "No state is clearly lower than this one, of those found from 25 collinear starts. The list's distances and energies, per Ni or Pu atom, are from rougher runs with fewer k-points, on one structure close to the final one. With the two compared states relaxed and with the full k-points, this state lies 3.8 meV per Ni or Pu atom below parallel spins. The list leaves out further states, from +0.9 up.", "The starting structure's symmetry leaves electrons in a partly filled degenerate level, so strains that split it were tried too, and led to this state.", "Parallel spins gain 100 meV per Ni or Pu atom on leaving the crystal's symmetry, under which the electrons share a degenerate level's orbitals equally. That comes from filling some of those orbitals rather than others, together with the distortion, and mostly from the filling if the atoms hardly move. The comparison of the orders allows for it.", "The electrons with a U may settle in several states, and this is the lowest that a search found in this cell."]}}